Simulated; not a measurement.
{"formula": "CuPtCrO6", "space_group": "C2/c", "property": "electric field gradients and quadrupole couplings", "method": {"name": "r²SCAN+U (U = 3 eV on Cu and 1 eV on Cr)", "program": "dft", "known_error": "In our tests on 74 crystals, none a known magnet or with a U, 83 quadrupole couplings lay typically 10% from the measured ones, but small ones can be far off, and in four salts with nearly degenerate d orbitals Fe's Mössbauer splittings were mostly 1.6 to 3 times too large."}, "notes": ["The gradients are for atoms at rest. Vzz is the tensor's principal value of largest size. A coupling is the size of eQVzz/h, for the isotope's tabulated quadrupole moment Q (Stone, IAEA, INDC(NDS)-0833, 2021). A site's number counts its element's sites in the structure's order.", "Spin–orbit coupling is left out, which can move the gradients at and beside Pt. In our tests it moved some heavy elements' by next to nothing, and Bi's in Bi₂Se₃ by over half.", "The gradients are those of the magnetic state, whose order, uneven filling of the orbitals or slight distortion can give a site a gradient or an asymmetry that the structure's symmetry forbids. Where it makes a site's atoms differ, the largest is given. An NQR line leaves out the hyperfine field of that order, which would split it.", "The remaining notes are on the crystal's structure and ground state.", "r²SCAN+U can choose the wrong magnetic order, or give one to a crystal that really has none.", "With a U, an order of the d orbitals can distort a crystal far more than it really does."], "caution": "Some of these results are doubtful; see the notes after them.", "values": {"sites": {"Cu": {"Vzz_1e21_V_per_m2": -14.9, "asymmetry": 0.37, "Vzz_axis": "towards a neighbouring O", "isotope": "63Cu", "quadrupole_coupling_size_MHz": 79.2, "highest_NQR_line_MHz": 40.5}, "Pt": {"Vzz_1e21_V_per_m2": null}, "Cr": {"Vzz_1e21_V_per_m2": 3.41, "asymmetry": 0.36, "isotope": "53Cr", "quadrupole_coupling_size_MHz": 12.4, "highest_NQR_line_MHz": 6.31}, "O1": {"Vzz_1e21_V_per_m2": 6.3, "asymmetry": 0.48, "isotope": "17O", "quadrupole_coupling_size_MHz": 3.9, "highest_NQR_line_MHz": 1.12}, "O2": {"Vzz_1e21_V_per_m2": 7.82, "asymmetry": 0.54, "isotope": "17O", "quadrupole_coupling_size_MHz": 4.84, "highest_NQR_line_MHz": 1.38}, "O3": {"Vzz_1e21_V_per_m2": 7.39, "asymmetry": 0.58, "isotope": "17O", "quadrupole_coupling_size_MHz": 4.58, "highest_NQR_line_MHz": 1.3}}}, "structure": {"cell": {"a": 5.085, "b": 8.504, "c": 8.499, "beta": 92.91}, "sites": [["Cu", "4a", 0, 0, 0], ["Pt", "4e", 0, 0.3314, 0.25], ["Cr", "4e", 0, 0.6675, 0.25], ["O", "8f", 0.1337, 0.4946, 0.6271], ["O", "8f", 0.1595, 0.1783, 0.6284], ["O", "8f", 0.1758, 0.1699, 0.1267]], "relaxed_in": "r²SCAN+U (U = 3 eV on Cu and 1 eV on Cr)", "starting_structure": "a calculated one from the Alexandria database"}, "ground_state": {"method": "r²SCAN+U", "program": "dft", "energy_above_hull_meV_per_atom": 175, "magnetic_order": "ferrimagnetic"}, "notes_on_the_results": {"notes": ["In 10²¹ V/m², Vzz comes out as +4.2 (asymmetry 0.09) at Pt. That isn't given as a value, since it's what is left of large parts that cancel, on which our codes have disagreed.", "By Löwdin's projections, Cu's d orbitals hold 9.19 electrons, and dxy + dx²−y² − (dxz + dyz)/2 − dz² is −0.48, with z along the axis of Vzz. These counts move charge from anions to cations, so they compare only between sites with like neighbours, and to about 0.03 electron. A positive imbalance makes Vzz more positive, but uneven p orbitals, which aren't counted, often outweigh it.", "At Cr, O1, O2 and O3, a coarser mesh of k-points may change the gradient by up to a quarter, or by 0.04 × 10²¹ V/m² where it is small.", "The remaining notes are on the crystal's structure and ground state.", "The crystal's relaxation began in space group P-31c with 18 atoms in the primitive cell, and didn't keep that symmetry.", "The electrons with a U may settle in several states, and this is the lowest that a search found in this cell.", "The crystal comes out as a metal with its U, which suits insulators: a U favours moments, and an order of charges or orbitals that would open a gap can be missed."]}, "run_times": {"this_property": ["r²SCAN+U single point with electric field gradients, 2 runs (18 atoms, spin-polarised): 34 s (500 k-points) and 63 s (1,080 k-points) on 16 vCPUs (AMD EPYC).", "r²SCAN+U single point (18 atoms, 500 k-points, spin-polarised): 48 s on 16 vCPUs (AMD EPYC).", "Together these used 39 vCPU-minutes."]}}